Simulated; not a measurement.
{"formula": "Sr3YRhO6", "space_group": "R-3c", "property": "core-level binding energy in X-ray photoemission", "of": {"line": "Sr 3d5/2"}, "method": {"name": "HSE06 without the valence electrons' spin–orbit coupling, with a core electron taken out of one atom in a supercell of 44 atoms, and the valence electrons relaxed (ΔSCF)", "program": "dft", "known_error": "In our tests without moments, this calculation in HSE06 put 15 measured lines of elements past Ti too low by 0.4 to 2.8 eV, so only differences between one element's crystals should be set against measurements."}, "notes": ["The hole leaves the supercell charged. The DFT code adds 0.55 eV for its periodic images, with the electrons' permittivity of 4.2 to 5.0 that it gives in r²SCAN.", "Counted from the valence band's top, an energy tells as much of that top as of the atom's charge, and a spectrum that is counted from the Fermi level would lie higher.", "The energies are the calculation's own, with no measured line to set their scale. In the supercell, the DFT code's search for a lower state of the electrons was off. Satellites, vibrations and surfaces are left out.", "The remaining notes are on the crystal's structure and ground state.", "In our tests on compounds of Rh, Ir, Pd, Pt or Au with oxygen or a halogen, the gap in r²SCAN was typically 30 to 50% narrower than HSE06's, which may itself be too wide."], "values": {"binding_energy_from_the_valence_band_top_eV": 130.37, "counted_from": "the valence band's top"}, "structure": {"cell": {"a": 9.775, "c": 11.335}, "sites": [["Sr", "18e", 0.3696, 0, 0.25], ["Y", "6a", 0, 0, 0.25], ["Rh", "6b", 0, 0, 0], ["O", "36f", 0.0226, 0.179, 0.3877]], "relaxed_in": "r²SCAN", "starting_structure": "a calculated one from the Materials Project"}, "ground_state": {"method": "r²SCAN", "program": "dft", "energy_above_hull_meV_per_atom": 0, "magnetic_order": "none"}, "notes_on_the_results": {"notes": ["The same calculation in plain r²SCAN gives 132.57 eV. Part of that difference is the core's own, and alike in all of the element's crystals."]}, "run_times": {"this_property": ["HSE06 single point (22 atoms, 18 k-points): 21 s on 16 vCPUs (AMD EPYC).", "r²SCAN DFPT permittivity and Born charges with their ground state (22 atoms, 54 k-points, 54-point k-mesh for the density and further k-points of its own for the field's response): 15 s on 16 vCPUs (AMD EPYC).", "pydefect, image-charge correction: 2 s on 4 vCPUs (Intel Xeon).", "HSE06 ΔSCF core-level binding energy from a ground state and a spin-polarised core-hole run (44 atoms, 9 k-points): 10 min on 16 vCPUs (AMD EPYC).", "r²SCAN single point (22 atoms, 18 k-points): 9 s on 4 vCPUs (AMD EPYC).", "r²SCAN ΔSCF core-level binding energy from a ground state and a spin-polarised core-hole run (44 atoms, 9 k-points): 25 s on 16 vCPUs (AMD EPYC).", "Together these used 3.1 vCPU-hours."]}}